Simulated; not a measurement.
{"formula": "Co2HfGa", "space_group": "Fm-3m", "property": "phonon-limited electrical resistivity", "method": {"name": "An attempt at harmonic phonons and their coupling to each spin's electrons by linear response in PBEsol, without spin–orbit coupling, and then at the Boltzmann equation with the spins held as they came out, whose result our own script scales to the converged plasma energies", "program": "dft"}, "notes": ["Magnons and disorder of the spins are left out. They add to the resistivity and mix the two spins' currents, the more so the nearer the ordering temperature is, which isn't calculated here.", "These numbers are for spins that are held in order, which can itself make directions differ. If the real crystal orders only below 300 K, or not at all, then at 300 K its current isn't polarised, and any disordered moments may scatter more than the phonons do.", "It's in PBEsol since the DFT code's linear response in r²SCAN doesn't take magnets.", "The remaining notes are on the crystal's structure and ground state.", "r²SCAN can give a metal moments that are too large, or that the real one lacks, and can choose the wrong order."], "caution": "Some of these results are doubtful; see the notes after them.", "structure": {"cell": {"a": 6.02}, "sites": [["Co", "8c", 0.25, 0.25, 0.25], ["Hf", "4a", 0, 0, 0], ["Ga", "4b", 0.5, 0.5, 0.5]], "relaxed_in": "r²SCAN", "starting_structure": "a calculated one from the Materials Project"}, "values": {"resistivity_300K_microohm_cm": null}, "ground_state": {"method": "r²SCAN", "program": "dft", "energy_above_hull_meV_per_atom": 0, "magnetic_order": "antiferromagnetic"}, "notes_on_the_results": {"notes": ["No value is given. PBEsol loses or turns 100% of its moments, so the response would be of another state than the ground state's. Either state may be the real one.", "Its Fermi surface has features that are too fine for the mesh. There were 2 runs, in which the phonons' mesh, the k-points and the Fermi surface's mesh stood for supercells of the following widths. At 12, 36 and 95 Å, the Fermi surface wasn't well resolved. At 12, 36 and 142 Å, the same happened. No larger mesh was tried, by our limits on a calculation's memory and time. Its Fermi surface has features that are too fine for the mesh. The run's numbers follow all the same. They may be far off.", "The DFT code relaxed the crystal again in PBEsol, starting from the ground state's magnetic order, where its volume is 3.5% smaller. The moments within its atoms' spheres are 51% below the ground state's, and its net moment is 0.99 μB per formula unit, against the ground state's 0.00. Linear response gave its harmonic phonons and their coupling to each spin's electrons, on a mesh that stands for a supercell 12 Å wide.", "With the spins held as they came out, the Boltzmann equation gives a perfect crystal 27.4 μΩ cm from phonons at 300 K, as the inverse of its mean conductivity. It is 27.8 in the plane of a and b, and 26.5 along c. The mean free path, weighted by the current, is 32.8 nm.", "Carriers, in PBEsol: those of the majority spin have a plasma energy of 3.28 eV and 0.33 states per eV per atom, with λ = 0.33 and λ_tr = 0.39. Those of the minority have a plasma energy of 0.31 eV and 0.007 states per eV per atom, with λ = 0.010 and λ_tr = 0.009. λ_tr counts each collision by how much it turns the current.", "By Ziman's formula, each spin's conductivity goes as its plasma energy squared over λ_tr. If only phonons scatter, and no collision flips a spin, the current's spin polarisation is then +46%.", "One spin has only small pockets, whose carriers have few states of that spin to scatter to. By Ziman's formula they carry 27% of the current and give 90% of the mean free path, and the other spin's own path is 4.42 nm. Such pockets depend much on the functional, and collisions that flip a spin would shorten their carriers' paths most. The resistivity rests on them too, and may be far too low. So the mean free path and the polarisation aren't among the values.", "By Drude's formula, the resistivity is scaled from the plasma energies on the Fermi surface's mesh to the converged ones. On half as many points along each axis of that mesh, it differs by up to 6%. For a spin that carries much of the current, the density of states on the mesh for the Fermi surface is 30% below the converged one, so λ is probably about as much too low. These numbers are from the run at 12, 36 and 142 Å. At q = (0.5, 0.5, 0), q = (0.5, 0.5, 0.5), q = (1, 0, 0) and q = (1, 0, 0.5) in the reciprocal axes of the cell that is given, where a distortion would double the magnetic cell, the phonons are merely interpolated, so an instability there could be missed.", "The remaining notes are on the crystal's structure and ground state.", "In its magnetic order, a distortion strains the crystal by up to 2.4%, which is averaged out in the structure that is given."], "on_the_method": {"known_error": "It leaves out magnons and disorder of the spins, and in our tests it gave 0.24 to 0.79 times the measured resistivities of seven magnets that are ordered at 300 K, and Fe's current a polarisation of 21%, against 77% measured in a film (arXiv:2412.20531). Those runs had passed the checks that this one failed."}}, "run_times": {"this_property": ["PBEsol single point, 2 runs (8 atoms, spin-polarised): 14 s (96 k-points) and 27 s (810 k-points) on 4 vCPUs (AMD EPYC).", "PBEsol relaxation (8 atoms, 360 k-points, spin-polarised, 6 steps): 27 s on 4 vCPUs (AMD EPYC).", "PBEsol DFPT electron–phonon coupling with its ground state and Boltzmann resistivity, 2 runs (8 atoms, 486 k-points, 18-point q-mesh, spin-polarised): 34 min (9,216-point fine k- and q-mesh) and 91 min (31,104-point fine k- and q-mesh) on 60 vCPUs (Intel Xeon).", "Together these used 125 vCPU-hours."]}}